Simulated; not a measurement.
{"formula": "Hf4ZrN5", "space_group": "I4/m", "property": "surface energy and work function", "of": {"face": "(1 0 0)", "termination": "half a plane of ZrN, with HfN at 0.74 Å beneath it as cut"}, "method": {"name": "r²SCAN on a slab", "program": "dft", "known_error": "In our r²SCAN tests, work functions were 0.2 eV too low on average and up to 0.7 (37 faces of 16 crystals), and five elements' mean surface energies within 21% of measurement; compounds' are untested."}, "notes": ["The surface stress is rough: in our test on one face of a metal, it went from 0.8 to 1.9 N/m with the mesh and the thickness.", "The cut leaves half of one plane on each side, and a face that ends in a whole plane can have very different values.", "The cut breaks 24.6 Hf–Hf (3.21 to 3.23 Å), 18.4 Hf–N (2.24 to 2.28 Å), 18.4 Hf–Zr (3.19 to 3.22 Å) and 6.1 Zr–N (2.32 Å) bonds per nm², for the two new faces together.", "The slab is bare and stoichiometric. A learned potential (PET-OMat) chose its cut and starting positions, from which r²SCAN relaxed it. A reconstruction may have been missed, and no other thickness was tried.", "The values leave out spin–orbit coupling."], "values": {"surface_energy_J_per_m2": 2.11, "work_function_eV": 2.44, "tensile_surface_stress_averaged_over_directions_N_per_m": 2.6, "outer_atoms_move_out_from_slab_middle_A": {"Zr": -0.15, "N": -0.04}}, "structure": {"cell": {"a": 7.18, "c": 4.533}, "sites": [["Hf", "8h", 0.1993, 0.397, 0], ["Zr", "2a", 0, 0, 0], ["N", "2b", 0, 0, 0.5], ["N", "8h", 0.1018, 0.694, 0]], "relaxed_in": "r²SCAN", "starting_structure": "a calculated one from the Alexandria database", "slab": {"atoms": 60, "thickness_A": 10.8, "surface_cell": {"a": 4.53, "b": 14.36, "gamma": 90.0}}}, "ground_state": {"method": "r²SCAN", "program": "dft", "energy_above_hull_meV_per_atom": 43, "magnetic_order": "none"}, "notes_on_the_results": {"notes": ["Another cut of this face gives 2.13 J/m²."]}, "run_times": {"this_property": ["The learned potential PET-OMat, first guess at the structure, which DFT may not use (10 atoms): 10 s on 4 vCPUs (AMD EPYC).", "The learned potential PET-OMat, screening and relaxations of candidate slabs, 4 runs (at most 112 atoms): from 30 s (1 face) to 3.3 min (14 faces) on 16 vCPUs (AMD EPYC), summing to 5.5 min.", "r²SCAN relaxation in a fixed cell, 5 runs (cell with vacuum): from 47 s (30 atoms, 48 k-points, 6 steps) to 2.1 min (50 atoms, 32 k-points, 7 steps) on 16 vCPUs (AMD EPYC), summing to 7.6 min.", "r²SCAN single point, 8 runs: from 38 s (10 atoms, 1,872 k-points) to 1.8 min (60 atoms, 72 k-points, cell with vacuum) on 16 vCPUs (AMD EPYC), summing to 9.8 min.", "r²SCAN single point, 2 runs: 81 s (10 atoms, 1,740 k-points) and 2.5 min (20 atoms, 912 k-points) on 4 vCPUs (AMD EPYC 9R45).", "Together these used 6.4 vCPU-hours.", "These runs were for 5 cuts of its faces together."]}}